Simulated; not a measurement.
{"formula": "Tl2CrPuS4", "space_group": "P2/m", "property": "magnetic ground state among collinear orders", "method": {"name": "r²SCAN", "program": "dft", "known_error": "On compounds of Ce, Yb and the actinides in our tests, it told rightly whether a magnet has a net moment or is an antiferromagnet in 29 of 41, and gave moments to 30 of 43 that have no magnetic order."}, "notes": ["The moments are spins alone, and a site's is that within a sphere whose radius is about 0.4 of its atom's shortest bond.", "A label such as S1 counts that element's sites, in the structure's order.", "The values with spin–orbit coupling rest on a further run, with no atom moved and the spins started along c. All the others leave it out. A small change in an actinide's spin doesn't show that the coupling matters little.", "The polarisation is averaged over about 0.1 eV.", "A partly filled 5f shell has several states in r²SCAN, and a calculation can end in one that is up to 0.1 eV per atom above the lowest, with another gap and another ranking of the magnetic orders.", "The moments on plutonium are the spins alone, without the orbital moment, which opposes the spin and is usually as large or larger. The real moments on plutonium, and their order, may be quite different, or they may vanish. With five 5f electrons plutonium's real moment is about 1 μB at most, and with six it is zero, so a larger spin here doesn't mean a larger real moment.", "Without a U, r²SCAN can turn an insulating sulfide or selenide with moments into a metal, as r²SCAN did GaV₄S₈ in our tests, though most such metals had no gap in HSE06 either.", "r²SCAN can give a metal moments that are too large, or that the real one lacks, and can choose the wrong order."], "caution": "Some of these results are doubtful; see the notes after them.", "structure": {"cell": {"a": 6.666, "b": 3.885, "c": 7.76, "beta": 106.43}, "sites": [["Tl", "1a", 0, 0, 0], ["Tl", "1e", 0.5, 0.5, 0], ["Cr", "1f", 0, 0.5, 0.5], ["Pu", "1g", 0.5, 0, 0.5], ["S", "2m", 0.2015, 0, 0.6791], ["S", "2n", 0.2422, 0.5, 0.3058]], "relaxed_in": "r²SCAN", "starting_structure": "a calculated one from the Alexandria database"}, "values": {"magnetic_order": "ferromagnetic", "kind_of_order_is_decided_in_this_method": true, "net_moment_μB_per_formula_unit": 8.0, "magnetisation_T": 0.48, "site_moments_μB": {"Cr": 3.0, "Pu": 4.61, "S1": -0.1, "S2": -0.08}, "spin_polarisation_at_fermi_level_percent": 100, "whole_band_gap_of_the_insulating_spin_eV": 1.08, "with_spin_orbit": {"sizes_of_spin_moments_μB": {"Cr": 3.02, "Pu": 4.39}, "net_spin_moment_μB_per_formula_unit": 7.83}, "without_it_on_the_same_k_points": {"sizes_of_spin_moments_μB": {"Cr": 3.0, "Pu": 4.61}, "net_spin_moment_μB_per_formula_unit": 8.0}, "list_of_orders": [{"order": "parallel spins", "energy_meV_per_magnetic_atom": 0}, {"order": "spins opposed in none of the Cr–Pu pairs at 3.86 Å, none of the Cr–Cr pairs at 3.88 Å and all at 7.76 Å", "energy_meV_per_magnetic_atom": 6.1}, {"order": "spins opposed in half of the Cr–Pu pairs at 3.86 Å, all of the Cr–Cr pairs at 3.88 Å and none at 7.76 Å", "energy_meV_per_magnetic_atom": 9.9}, {"order": "spins opposed in all of the Cr–Pu pairs at 3.86 Å, none of the Cr–Cr pairs at 3.88 Å and all at 7.76 Å", "energy_meV_per_magnetic_atom": 32}, {"order": "Cr opposed to Pu (spins opposed in all of the Cr–Pu pairs at 3.86 Å, none of the Cr–Cr pairs at 3.88 Å and none at 7.76 Å)", "energy_meV_per_magnetic_atom": 37}]}, "ground_state": {"method": "r²SCAN", "program": "dft", "energy_above_hull_meV_per_atom": 82}, "notes_on_the_results": {"notes": ["By their coarse meshes of k-points, the list's energies can be several meV off.", "This is the lowest state found from 11 collinear starts. The list's distances and energies, per Cr or Pu atom, are from rougher runs with fewer k-points, on the structure relaxed from parallel spins. With the two compared states relaxed and with the full k-points, the best other state of short period lies 6.3 meV per Cr or Pu atom higher. An order that turns over less often, as with two layers up and two down, or unevenly, as with one spin in four, lies closer to parallel spins, at +4.3 meV per Cr or Pu atom with the full k-points, but isn't counted as the best other state. The list leaves out further states, from +18.4 up.", "It is a half-metal, with its gap in the minority spin. r²SCAN puts the filled 5f levels of plutonium too high and the empty ones too low, which can close a gap, and then makes its magnetic order and spin polarisation unreliable.", "Spin–orbit coupling takes the ground state's density of states at the Fermi level from 0.15 to 0.20 per eV per atom."]}}